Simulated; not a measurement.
{"title": "On β-ZrF₄(100), one Zr atom takes 2 CH₃COO in exchange for the surface's halide", "sort": "ligand exchange", "process": "A model of a step in thermal atomic layer etching. Materials and reagents are varied systematically, so this pair needn't be a known or workable etch.", "surface": "β-ZrF₄(100). The reacting atom is one of the top Zr atoms, chosen for its low coordination. It starts with 6 F as neighbours, of which 1 F is terminal.", "notation": "Each energy is that of its equation's right side less the left, so it's negative where energy is released. What isn't in square brackets is a gas.", "series": [{"series": "On fluorides and fluorinated surfaces, a metal atom takes 2 CH₃COO in exchange for the surface's halide", "what_changes": "the surface", "here": "β-ZrF₄(100)"}, {"series": "On β-ZrF₄(100), one Zr atom takes 2 of an anionic ligand in exchange for the surface's halide", "what_changes": "the ligand", "here": "CH₃COO"}, {"series": "On β-ZrF₄(100), one Zr atom takes one CH₃COO after another", "what_changes": "their number", "here": 2}], "method": {"slab": "The slab was cut from the crystal, at r²SCAN+rVV10's lattice, as a stoichiometric and nonpolar one whose ending the learned potential PET-MAD chose. Both its sides were relaxed in r²SCAN+rVV10 before its lowest atoms were held. For this record DFT relaxed all but the 54 held atoms of the slab's 160 (Zr₃₂F₁₂₈), in a periodic cell of 12.59 by 12.59 Å at 75° (1.54 nm²) that is 32.5 Å high.", "dft": "Plane-wave PAW DFT in our DFT code, with a cutoff of 570 eV (around which the plane waves fade out), the Γ point alone, Gaussian smearing of 0.02 eV and a dipole correction. Each gas is one molecule in a box, at the same cutoff. Structures were converged on r²SCAN+rVV10's own forces, to 0.03 eV/Å unless a doubt says otherwise, by our optimiser, in which a learned potential only chooses the next point. Each energy is then a single point with a search for lower electronic states, magnetic ones included. The values in HSE06-D3(BJ), rev-vdW-DF2, RPBE and ωB97M-V are such single points on r²SCAN+rVV10's structures, and not those methods' own minima or saddles. RPBE has no dispersion term, so can put a state that dispersion binds, as it does a large adsorbed molecule, far too high.", "search": "Each changed surface was searched with the potential PET-MAD-S 1.6, learned from r²SCAN without spin, with D3(BJ) added, in 144 to 528 relaxations from random starts, short hot dynamics, ligands placed anew and hops of anions. Only forms in which every ligand is whole and bonded to the reacting atom, and no other metal atom has moved by over 1.6 Å, were counted. Those counts include a deeper search, from new starts and with more moves of anions, for the surface with 2 CH₃COO on its Zr atom and 2 F fewer and the surface without its Zr atom and 4 F. The vacancy was also searched without the limit on moves, which gained 0.1 eV at most. Molecules' shapes and spins were searched with the learned potential OrbMol-v2. DFT relaxed the lowest one or few of each, and its own lowest is given. A lower form may exist.", "crystal": "The bulk crystal is ZrF₄ in the space group C2/c, relaxed in r²SCAN+rVV10, with a 3×3×4 mesh of k-points."}, "known_errors": ["This sort missed our check against the temperatures at which chlorosilanes and TiCl₄ begin to etch fluoride powders, which tests only an order. Over 17 cases, the energy of an atom's whole removal from one flat face in r²SCAN+rVV10 put 28 of 38 like pairs (74%) in the measured order, where the mark was 75% and chance gives 50%. Those cases rest on seven slabs, and no other ligand or sort of surface was tested.", "A search with twice the effort and another seed led DFT to a form of one of the changed surfaces over 0.1 eV lower in 11 of 46 repeated cases (by up to 1.33 eV). Those repeats were made without any deeper search. On halides, slabs with 1.5 to 2.1 times the atoms changed 12 cases' energies by 0.076 eV on average (2.1% of their mean size), and by at most 0.22. VASP, on the same structures and where it found the same total moments, changed 26 cases' energies by 0.035 eV on average (1.3% of their mean size), and by at most 0.18. A finer k-mesh changed 24 cases' energies by 0.007 eV on average (0.2% of their mean size), and by at most 0.08.", "With two or more ligands on the atom, one search alone can miss a far lower form. ", "Molecules and crystals passed our check of the changes between like cases, against measured or tabulated enthalpies, which include the vibrations that these energies lack. r²SCAN+rVV10's mean errors, with their shares of the enthalpies' mean size, were 0.17 eV (5%) for 19 sublimations of halides, 0.10 eV (9%) for 13 gaseous dimers and adducts, 0.31 eV (33%) for 9 gas reactions that each exchange two to four F for Cl (half of it from InF₃ alone) and 0.33 eV (35%) for 4 reactions that form gaseous acetylacetonates. In the first two groups its values mostly lie above the enthalpies. On r²SCAN+rVV10's structures the four shares were 4, 8, 50 and 52% in HSE06-D3(BJ); 11, 10, 39 and 46% in rev-vdW-DF2; 43, 42, 41 and 53% in RPBE; 4, 5, 35 and 24% in ωB97M-V.", "Energies are electronic ones, extrapolated to no smearing, with no zero-point, thermal or entropy terms and no spin–orbit coupling. They hold for this slab and coverage, and the slab's size wasn't varied for this case.", "These are differences between minima. No barrier was calculated, nor any decomposition of the ligands, and each gas is the one written molecule, though some would condense or form larger ones."], "values": [{"quantity": "energy to take up the last ligand from its acid", "definition": "[the surface with 1 CH₃COO on its Zr atom and 1 F fewer] + CH₃COOH → [the surface with 2 CH₃COO on its Zr atom and 2 F fewer] + HF", "eV": {"r²SCAN+rVV10": -0.43, "HSE06-D3(BJ)": -0.39, "rev-vdW-DF2": -0.23, "RPBE": 0.52, "ωB97M-V": -0.48}, "agreement": "The 4 methods with dispersion agree on the sign, and span 0.25 eV, or 58% of r²SCAN+rVV10's value. RPBE, without dispersion, has the opposite sign to r²SCAN+rVV10."}, {"quantity": "energy for the atom to leave with its ligands", "definition": "[the surface with 2 CH₃COO on its Zr atom and 2 F fewer] → [the surface without its Zr atom and 4 F] + ZrF₂(CH₃COO)₂", "eV": {"r²SCAN+rVV10": 4.75, "HSE06-D3(BJ)": 4.39, "rev-vdW-DF2": 3.63, "RPBE": 0.61, "ωB97M-V": 4.84}, "agreement": "The 4 methods with dispersion agree on the sign, and span 1.21 eV, or 25% of r²SCAN+rVV10's value. RPBE, without dispersion, has the same sign as r²SCAN+rVV10."}, {"quantity": "energy for the atom to leave as its plain halide", "definition": "[the starting surface] → [the surface without its Zr atom and 4 F] + ZrF₄", "eV": {"r²SCAN+rVV10": 3.45, "HSE06-D3(BJ)": 3.1, "rev-vdW-DF2": 2.56, "RPBE": 0.65, "ωB97M-V": 3.49}, "agreement": "The 4 methods with dispersion agree on the sign, and span 0.93 eV, or 27% of r²SCAN+rVV10's value. RPBE, without dispersion, has the same sign as r²SCAN+rVV10."}, {"quantity": "energy of the whole removal from this site", "definition": "[the starting surface] + 2 CH₃COOH → [the surface without its Zr atom and 4 F] + ZrF₂(CH₃COO)₂ + 2 HF", "eV": {"r²SCAN+rVV10": 3.62, "HSE06-D3(BJ)": 3.31, "rev-vdW-DF2": 2.88, "RPBE": 1.34, "ωB97M-V": 3.62}, "agreement": "The 4 methods with dispersion agree on the sign, and span 0.74 eV, or 20% of r²SCAN+rVV10's value. RPBE, without dispersion, has the same sign as r²SCAN+rVV10."}, {"quantity": "energy of the whole removal from the bulk crystal", "definition": "[one Zr atom's share of the bulk crystal] + 2 CH₃COOH → ZrF₂(CH₃COO)₂ + 2 HF", "eV": {"r²SCAN+rVV10": 2.76, "HSE06-D3(BJ)": 2.5, "rev-vdW-DF2": 2.2, "RPBE": 1.07, "ωB97M-V": 2.75}, "agreement": "The 4 methods with dispersion agree on the sign, and span 0.56 eV, or 20% of r²SCAN+rVV10's value. RPBE, without dispersion, has the same sign as r²SCAN+rVV10."}], "states": {"about": "All of these are r²SCAN+rVV10's, unless a key names another method. An atom's number is its place in the cell, and a bonded neighbour is any atom within about 1.3 times the sum of the covalent radii. A slab's gap and edges are those of the whole thin slab at its k-points, surface states and underside included, so they aren't the material's own. Where a molecule has no bound empty level, its LUMO is a state of its box. The dipole is the whole cell's, and is positive where its positive end is on top. Numbers differ from state to state. Positions are those of the reacting atom, its ligands and their bonded neighbours, or of the atoms around a vacancy, with the vacuum along +z.", "each": [{"state": "the starting surface", "formula": "Zr₃₂F₁₂₈", "bonded_neighbours_Å": {"Zr25": "F143 1.87, F133 2.02, F110 2.03, F119 2.04, F124 2.05, F116 2.12"}, "bonds_that_tie_it_to_the_surface_Å": {"Zr25": [2.02, 2.03, 2.04, 2.05, 2.12]}, "bader_charges_e": {"Zr25": 2.88}, "gap_eV": {"r²SCAN+rVV10": 5.56, "HSE06-D3(BJ)": 7.06}, "band_edges_from_the_vacuum_eV": {"r²SCAN+rVV10": {"highest_filled": -10.82, "lowest_empty": -5.26}, "HSE06-D3(BJ)": {"highest_filled": -11.98, "lowest_empty": -4.92}}, "dipole_e_Å": 0.01, "positions_Å": "Zr25 15.18 11.83 17.91; F110 17.09 11.22 18.23; F116 15.98 12.85 16.23; F119 13.26 11.81 17.20; F124 15.23 10.32 16.52; F133 14.82 13.74 18.44; F143 14.66 11.03 19.52"}, {"state": "the surface with 1 CH₃COO on its Zr atom and 1 F fewer", "formula": "Zr₃₂C₂H₃O₂F₁₂₇", "other_starts_relaxed_by_dft_lie_higher_by_eV": [0.3, 0.36, 0.41], "bonded_neighbours_Å": {"Zr25": "F143 1.88, F110 2.09, F119 2.10, F133 2.11, F116 2.12, F124 2.13, O160 2.14"}, "bonds_that_tie_it_to_the_surface_Å": {"Zr25": [2.09, 2.1, 2.11, 2.12, 2.13]}, "ligands'_bonds_to_metal_atoms_Å": ["CH₃COO: O160–Zr25 2.14, O163–Zr24 2.09"], "rise_from_its_starting_place_Å": 0.02, "bader_charges_e": {"Zr25": 2.89, "O160": -1.27, "O163": -1.26, "sum over the ligands": -0.62}, "gap_eV": {"r²SCAN+rVV10": 4.24, "HSE06-D3(BJ)": 5.56}, "dipole_e_Å": 0.4}, {"state": "the surface with 2 CH₃COO on its Zr atom and 2 F fewer", "formula": "Zr₃₂C₄H₆O₄F₁₂₆", "other_starts_relaxed_by_dft_lie_higher_by_eV": [0.24, 0.24, 0.24, 0.37], "bonded_neighbours_Å": {"Zr25": "F116 2.05, F112 2.06, F110 2.08, F132 2.09, F124 2.11, O169 2.06, O162 2.09"}, "bonds_that_tie_it_to_the_surface_Å": {"Zr25": [2.05, 2.06, 2.08, 2.09, 2.11]}, "ligands'_bonds_to_metal_atoms_Å": ["CH₃COO: O159–Zr24 2.17, O162–Zr25 2.09", "CH₃COO: O166–Zr21 2.19, O169–Zr25 2.06"], "rise_from_its_starting_place_Å": -0.05, "bader_charges_e": {"Zr25": 2.88, "O159": -1.27, "O162": -1.27, "O166": -1.27, "O169": -1.25, "sum over the ligands": -1.26}, "gap_eV": {"r²SCAN+rVV10": 4.39, "HSE06-D3(BJ)": 5.72}, "band_edges_from_the_vacuum_eV": {"r²SCAN+rVV10": {"highest_filled": -8.65, "lowest_empty": -4.26}, "HSE06-D3(BJ)": {"highest_filled": -9.62, "lowest_empty": -3.9}}, "dipole_e_Å": 0.87, "positions_Å": "Zr21 18.51 9.67 17.91; Zr24 13.95 15.70 17.94; Zr25 15.19 11.93 17.86; F110 17.17 11.29 17.90; F112 13.26 11.40 17.33; F116 15.93 12.96 16.25; F124 15.31 10.43 16.37; F132 13.96 13.62 17.88; O159 15.91 15.37 18.80; C160 16.42 14.42 19.45; C161 17.43 14.71 20.50; O162 16.10 13.20 19.25; H163 18.09 13.87 20.66; H164 17.99 15.61 20.25; H165 16.88 14.92 21.43; O166 16.69 8.94 18.88; C167 15.64 9.29 19.47; C168 15.07 8.39 20.51; O169 15.03 10.39 19.22; H170 14.03 8.64 20.72; H171 15.67 8.52 21.42; H172 15.17 7.35 20.20"}, {"state": "CH₃COOH", "formula": "C₂H₄O₂", "bonded_neighbours_Å": {"H1": "O2 0.97"}, "bader_charges_e": {"H1": 0.59, "O5": -1.23}}, {"state": "HF", "formula": "HF", "bonded_neighbours_Å": {"H1": "F2 0.92"}, "bader_charges_e": {"H1": 0.72, "F2": -0.72}}, {"state": "the surface without its Zr atom and 4 F", "formula": "Zr₃₁F₁₂₄", "other_starts_relaxed_by_dft_lie_higher_by_eV": [0.0, 0.06, 0.11, 0.2], "bonded_neighbours_Å": {"F121": "Zr27 1.91", "F129": "Zr24 1.89", "F109": "Zr21 1.89", "Zr24": "F139 1.89, F129 1.89, F114 2.02, F115 2.12, F140 2.15, F120 2.17", "Zr21": "F109 1.89, F137 1.89, F138 2.05, F110 2.08, F112 2.13, F124 2.15", "Zr23": "F144 1.86, F111 2.04, F113 2.07, F116 2.07, F132 2.08, F123 2.09", "Zr26": "F89 2.03, F69 2.04, F120 2.05, F91 2.05, F67 2.09, F131 2.10, F128 2.11", "F116": "Zr23 2.07, Zr7 2.21"}, "gap_eV": {"r²SCAN+rVV10": 5.34, "HSE06-D3(BJ)": 6.87}, "dipole_e_Å": -0.05, "positions_Å": "Zr21 18.72 9.60 18.00; Zr23 11.12 11.19 16.97; Zr24 13.94 15.61 17.89; Zr26 16.74 14.57 15.05; F109 17.22 10.01 19.06; F116 12.07 10.85 15.17; F121 15.20 10.43 16.27; F129 13.27 13.93 18.42"}, {"state": "ZrF₂(CH₃COO)₂", "formula": "ZrC₄H₆O₄F₂", "other_starts_relaxed_by_dft_lie_higher_by_eV": [0.06], "bonded_neighbours_Å": {"Zr1": "F2 1.90, F3 1.90, O11 2.15, O4 2.15, O14 2.26, O7 2.26, C12 2.57, C5 2.57"}, "bader_charges_e": {"Zr1": 2.75, "F2": -0.69, "F3": -0.69, "O4": -1.24, "O7": -1.25, "O11": -1.24, "O14": -1.25}, "homo_lumo_gap_eV": {"r²SCAN+rVV10": 5.49, "HSE06-D3(BJ)": 6.85}, "positions_Å": "Zr1 8.18 7.87 9.59; F2 9.88 7.02 9.43; F3 6.95 6.47 9.23; O4 7.72 8.02 11.68; C5 8.42 9.10 11.84; C6 8.46 9.75 13.17; O7 9.03 9.56 10.84; H8 9.19 10.56 13.18; H9 8.69 9.01 13.94; H10 7.47 10.15 13.40; O11 8.37 9.05 7.81; C12 7.31 9.75 8.06; C13 6.91 10.83 7.13; O14 6.66 9.48 9.11; H15 7.66 11.63 7.19; H16 6.91 10.46 6.11; H17 5.94 11.23 7.40"}, {"state": "ZrF₄", "formula": "ZrF₄", "bonded_neighbours_Å": {"Zr1": "F5 1.90, F3 1.90, F2 1.90, F4 1.90"}, "bader_charges_e": {"Zr1": 2.75, "F5": -0.69}}]}, "run_times": ["r²SCAN+rVV10 relaxation in our DFT code, with the learned potential PET-MAD choosing the steps, 20 runs (155 to 172 atoms): 52 to 474 s each on 16 vCPUs (AMD EPYC, Intel Xeon).", "r²SCAN+rVV10 single point in our DFT code, with a search for lower electronic states, 20 runs (155 to 172 atoms): 105 to 509 s each on 16 vCPUs (AMD EPYC, AMD EPYC 9755, Intel Xeon).", "search for low forms with the learned potential PET-MAD and D3(BJ), 5 runs (155 to 172 atoms): 2,360 to 6,361 s each on 16 vCPUs (AMD EPYC, Intel Xeon).", "search for low forms with the learned potential PET-MAD and D3(BJ), 3 runs (155 to 160 atoms): 2,904 to 3,748 s each on 32 vCPUs (AMD EPYC).", "rev-vdW-DF2 single point in our DFT code, with a search for lower electronic states, 5 runs (155 to 172 atoms): 51 to 176 s each on 16 vCPUs (AMD EPYC, AMD EPYC 9755, Intel Xeon).", "RPBE single point in our DFT code, with a search for lower electronic states, 5 runs (155 to 172 atoms): 42 to 96 s each on 16 vCPUs (AMD EPYC, Intel Xeon 6975P-C).", "HSE06-D3(BJ) single point in our DFT code, with a search for lower electronic states, 2 runs (155 to 160 atoms): 21 to 23 s each on one H200.", "ωB97M-V single point in our DFT code, with a search for lower electronic states (160 atoms): 59 s on one H200.", "HSE06-D3(BJ) single point in our DFT code, with a search for lower electronic states, 2 runs (155 to 166 atoms): 22 to 25 s each on one H100.", "ωB97M-V single point in our DFT code, with a search for lower electronic states, 4 runs (155 to 172 atoms): 62 to 75 s each on one H100.", "HSE06-D3(BJ) single point in our DFT code, with a search for lower electronic states (172 atoms): 872 s on 16 vCPUs (Intel Xeon).", "a run of our DFT code that needed more memory (172 atoms): 885 s on 16 vCPUs (Intel Xeon).", "search for a molecule's low forms with the learned potential OrbMol-v2, 4 runs (2 to 17 atoms): 13 to 82 s each on 8 vCPUs (AMD EPYC, Intel Xeon).", "r²SCAN+rVV10 relaxation of a molecule in our DFT code, with the learned potential OrbMol-v2 choosing the steps, 5 runs (2 to 17 atoms): 12 to 90 s each on 16 vCPUs (AMD EPYC, Intel Xeon).", "r²SCAN+rVV10 single point of a molecule in our DFT code, with a search for lower electronic states, 3 runs (2 to 8 atoms): 32 to 44 s each on 8 vCPUs (AMD EPYC).", "rev-vdW-DF2 single point of a molecule in our DFT code, with a search for lower electronic states, 3 runs (2 to 8 atoms): 18 to 25 s each on 8 vCPUs (AMD EPYC).", "RPBE single point of a molecule in our DFT code, with a search for lower electronic states, 3 runs (2 to 8 atoms): 9 to 12 s each on 8 vCPUs (AMD EPYC).", "HSE06-D3(BJ) single point of a molecule in our DFT code, with a search for lower electronic states, 2 runs (2 to 8 atoms): 19 to 28 s each on 8 vCPUs (AMD EPYC).", "ωB97M-V single point of a molecule in our DFT code, with a search for lower electronic states, 2 runs (2 to 8 atoms): 66 to 117 s each on 8 vCPUs (AMD EPYC).", "r²SCAN+rVV10 single point of a molecule in our DFT code, with a search for lower electronic states, 2 runs (17 atoms): 88 to 89 s each on 16 vCPUs (AMD EPYC 9755, Intel Xeon 6975P-C).", "rev-vdW-DF2 single point of a molecule in our DFT code, with a search for lower electronic states (17 atoms): 38 s on 16 vCPUs (Intel Xeon).", "RPBE single point of a molecule in our DFT code, with a search for lower electronic states (17 atoms): 35 s on 16 vCPUs (Intel Xeon).", "HSE06-D3(BJ) single point of a molecule in our DFT code, with a search for lower electronic states (17 atoms): 11 s on one H100.", "ωB97M-V single point of a molecule in our DFT code, with a search for lower electronic states (17 atoms): 23 s on one H100.", "HSE06-D3(BJ) single point of a molecule in our DFT code, with a search for lower electronic states (5 atoms): 12 s on one H200.", "ωB97M-V single point of a molecule in our DFT code, with a search for lower electronic states (5 atoms): 14 s on one H200.", "r²SCAN+rVV10 single point of the bulk crystal in our DFT code, with a search for lower electronic states (30 atoms): 18 s on 16 vCPUs (AMD EPYC).", "rev-vdW-DF2 single point of the bulk crystal in our DFT code, with a search for lower electronic states (30 atoms): 11 s on 16 vCPUs (AMD EPYC).", "RPBE single point of the bulk crystal in our DFT code, with a search for lower electronic states (30 atoms): 10 s on 16 vCPUs (AMD EPYC).", "HSE06-D3(BJ) single point of the bulk crystal in our DFT code, with a search for lower electronic states (30 atoms): 23 s on one H200.", "ωB97M-V single point of the bulk crystal in our DFT code, with a search for lower electronic states (30 atoms): 36 s on one H200."]}